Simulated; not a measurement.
{"formula": "Sb8Se3S9", "space_group": "P-1", "property": "electronic permittivity and Born charges", "method": {"name": "HSE06 perturbation theory, with the ions held, on the structure from r²SCAN+rVV10", "program": "dft", "known_error": "In our tests of HSE06 on 19 crystals without moments, the electronic permittivity was typically 2% from the measured one, and at worst 35% too low."}, "notes": ["Those differ slightly, which adds to the error of any difference between the runs, and can by itself fail a check.", "The structure's stability wasn't tested in HSE06.", "The values leave out spin–orbit coupling.", "The remaining notes are on the crystal's structure and ground state.", "The gap in r²SCAN+rVV10 is typically 20 to 30% too narrow, by our tests."], "caution": "Some of these results are doubtful; see the notes after them.", "structure": {"cell": {"a": 7.746, "b": 11.295, "c": 12.222, "alpha": 90.31, "beta": 108.35, "gamma": 90}, "sites": [["Sb", "2i", 0.0511, 0.4671, 0.3536], ["Sb", "2i", 0.113, 0.3342, 0.9701], ["Sb", "2i", 0.1396, 0.8228, 0.5312], ["Sb", "2i", 0.2049, 0.96, 0.1508], ["Sb", "2i", 0.3083, 0.0334, 0.8532], ["Sb", "2i", 0.3606, 0.168, 0.473], ["Sb", "2i", 0.3928, 0.6721, 0.0293], ["Sb", "2i", 0.4448, 0.5336, 0.6462], ["Se", "2i", 0.0186, 0.1958, 0.7832], ["Se", "2i", 0.0961, 0.8691, 0.944], ["Se", "2i", 0.2711, 0.3048, 0.2863], ["S", "2i", 0.0633, 0.0613, 0.3783], ["S", "2i", 0.1461, 0.3757, 0.5458], ["S", "2i", 0.187, 0.5591, 0.1204], ["S", "2i", 0.2284, 0.6893, 0.7044], ["S", "2i", 0.3143, 0.4431, 0.8739], ["S", "2i", 0.3492, 0.6203, 0.4515], ["S", "2i", 0.3983, 0.1231, 0.0468], ["S", "2i", 0.4345, 0.9414, 0.6212], ["S", "2i", 0.4776, 0.8063, 0.2051]], "relaxed_in": "r²SCAN+rVV10", "starting_structure": "an ordered model of a disordered alloy, made by putting other elements into a structure from the Materials Project or the Crystallography Open Database and relaxing it with the learned potential PET-OMat"}, "values": {"electronic_permittivity": null, "refractive_index": null, "principal_refractive_indices": null, "birefringence": null, "reflectance_below_the_gap": null, "electronic_polarisability_Å3_per_formula_unit": null, "electronic_permittivity_tensor": null, "born_charges_e": null}, "ground_state": {"method": "r²SCAN+rVV10", "program": "dft", "energy_above_hull_meV_per_atom": 4, "magnetic_order": "none"}, "notes_on_the_results": {"notes": ["The numbers that follow are only as calculated, and are too unsure to count as results. The response to a field didn't converge with the k-points of our usual mesh, and a run on a finer one gave no result.", "Electronic permittivity ε∞, with the ions held: principal values of 7.54, 11.89 and 13.06, with a mean of 10.83. Well below the gap and above the vibrations, the mean gives a refractive index of 3.291, and the birefringence is 0.867.", "Born charges in e, as means over directions, with their range over an element's sites: Sb +4.33 to +4.68, Se −2.99 to −2.58, S −3.42 to −2.82.", "Where the gap without exact exchange is narrow or closed, as it is here, HSE06's electronic permittivity can be far off."]}, "run_times": {"this_property": ["HSE06 single point (40 atoms, 12 k-points): 1.8 min on 16 vCPUs (AMD EPYC).", "HSE06 DFPT permittivity and Born charges with their ground state (40 atoms, 12 k-points): 3.7 h on 32 vCPUs (AMD EPYC).", "r²SCAN DFPT permittivity and Born charges with their ground state (40 atoms, 12 k-points): 14 min on 16 vCPUs (AMD EPYC).", "r²SCAN DFPT permittivity and Born charges with their ground state (40 atoms, 24 k-points, further k-points of its own for the field's response): 9.4 min on 16 vCPUs (AMD EPYC).", "HSE06 DFPT permittivity and Born charges with their ground state, out of memory (40 atoms, 40 k-points): 2.5 h on 32 vCPUs (AMD EPYC).", "Together these used 205 vCPU-hours."]}}